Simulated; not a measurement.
{"fragment": "Rh(C2H4)2(acac)", "formula": "RhC9H15O2", "covered_by": "Al*, 18 in the cell, or 11.4 a nm²", "abbreviations": {"acac": "acetylacetonate, C5H7O2"}, "face": "Rh(111)", "about": "Part of a network of reactions for the thermal atomic layer deposition of Rh on itself. The slab was cut from the crystal at rev-vdW-DF2's lattice (a = 3.811 Å), and is 6.6 Å thick, with its lowest 50% of atoms held. In rev-vdW-DF2's tests of this slab with Cl, CO and an adatom, a finer k-mesh than the energies' moved an energy of adsorption by up to 0.01 eV (0.6%), a wider cell (where the site was the same) by 0.04 eV (2.1%), and more held layers by 0.06 eV (3.0%), where the percentages are of those energies' mean size. The clean slab has no moment in rev-vdW-DF2, but r²SCAN+rVV10 has a magnetic state that is 3 meV an atom lower, which isn't used.", "method": "Plane-wave PAW DFT in our DFT code. rev-vdW-DF2 made the structures and vibrations, from starts that learned potentials proposed, and r²SCAN+rVV10, optB88-vdW and RPBE are single points on those structures. optB88-vdW is close kin to rev-vdW-DF2, so their agreement shows little. RPBE has no dispersion, so it binds large fragments too weakly, to the slab and to each other. A star marks what is adsorbed. Energies are electronic, with no zero-point energy unless they say so. PET-MAD ran with D3 dispersion. The slab is Rh100, with its lowest 50 atoms held, in a cell of 1.57 nm² by 25 Å, with a dipole correction. Its k-mesh is 2×2 shifted for structures and 3×3 for energies, which are extrapolated from a Gaussian smearing of 0.2 eV. Each energy had a search for lower electronic states. rev-vdW-DF2's also tested for a magnet, and the other methods have spin only where it found one. In a bond or a structure the slab's atoms are marked (s) and the layer's (l), and z is from the slab's highest atom under the layer alone. Atoms count as bonded within 1.22 times the sum of their covalent radii plus 0.1 Å, and hollows of different stacking aren't told apart. Wavenumbers are with the slab held still, so by the reduced mass the stretch of a bond to one of its atoms is too low, by up to about half where that atom is much the lighter. The layer is held still too, so the stretch of a heavy atom's bond to one of its light atoms can be several times too low. The layer serves as the surface. Its atoms stay near their places in the lowest arrangement found in which all touch the slab, and none of the slab's moves by over about 1.8 Å. Each energy is taken against that layer alone. Whatever the equation names is added to the whole layer. Whether such a layer would form, or last at a process's temperature, isn't tested here.", "the_layer_alone_in_rev-vdW-DF2": {"copies_by_their_bonds": {"Al to 3 Rh": 18}, "contacts_of_bonding_length_between_copies": {"Al–Al": 33}}, "known_errors": ["Against 9 binding energies of H, O and small molecules on Ru, Rh and Ir, derived from measurements, the mean absolute error was 0.33 eV (29% of the mean size) in rev-vdW-DF2, 0.49 (43%) in r²SCAN+rVV10, 0.33 (29%) in optB88-vdW and 0.29 (25%) in RPBE. In rev-vdW-DF2, all of them were too strong. RPBE's error is mostly that of NH₃ and two alkanes, which it binds too weakly or not at all. In rev-vdW-DF2, 7 differences between them of over 0.2 eV (0.61 on average) were 25% off, and 100% had the right sign. So rev-vdW-DF2 missed our pass mark (0.2 eV and 25%, with differences under 50% off and 85% right in sign). Trends between faces are barely tested. No measured case had a halogen, a precursor or a large ligand, or was on Mo or a compound.", "In all 26 whole reactions that were checked against tabulated enthalpies (of metal halides, carbonyls and RuO₄), all four methods put the way from the gaseous precursor to the film too far uphill, by a mean 1.6 to 1.9 eV a molecule (47% to 57% of the mean size). Their spread doesn't show this error, and how it's shared among the steps is unknown.", "That check is of clean faces. Among spectators only two values were checked, water's binding among O on Ru and CO's barrier to burning among O on Rh (with 0.44 of a layer, against the measured 0.5), and the mean absolute error was 0.18 eV (20% of the mean size) in rev-vdW-DF2, 0.33 (37%) in r²SCAN+rVV10, 0.18 (21%) in optB88-vdW and 0.27 (30%) in RPBE. These are too few for a pass.", "A lower arrangement may exist. A fragment that is no step's reactant has seldom had such a start.", "Of 161 random states and tops on covered faces, a search twice as long from another seed found one lower by over 0.1 eV for 29 (18%), by 1.12 eV at most, and only a higher one for 25. It found one for 1 of the 2 that had none.", "In 14 random cases with no spin in the narrower cells, VASP's r²SCAN+rVV10 gave the saddles' heights over their two ends within 0.008 eV of this program's on average (1.0% of their mean size), and 0.04 eV at worst."], "search": "The learned potential PET-MAD relaxed 112 starts, and then 96 changes to the lowest. The starts brought the free molecule down onto the layer, and as that could bond its centre to the surface, 48 more were docked. Another learned potential relaxed the lowest again, with more starts. DFT relaxed 5 of the proposed structures. The given state is from one that was taken from the path of a step.", "reaction": "Rh(C2H4)2(acac)(g) → Rh(C2H4)2(acac)*", "its_energy_eV": {"covered": {"rev-vdW-DF2": -4.71, "r²SCAN+rVV10": -5.28, "optB88-vdW": -4.82, "RPBE": -2.31, "range": "2.97 eV, 69% of their mean size (0.57 eV without RPBE)", "signs": "agree"}}, "in_rev-vdW-DF2": {"bonded": "Rh to 3 Al; C to 1 Al (×3); O to 2 Al (×2)", "bonds_to_the_slab_Å": {"Rh1–Al(l)": [2.51, 2.53, 2.56], "C5–Al(l)": [1.99], "C18–Al(l)": [2.09], "O19–Al(l)": [1.83, 1.95], "C22–Al(l)": [2.55], "O27–Al(l)": [1.85, 1.89]}, "own_bonds_Å": {"Rh1–C2": 2.22, "C2–C5": 1.51, "Rh1–C8": 2.2, "Rh1–C11": 2.18, "C8–C11": 1.41, "C14–C18": 1.53, "C18–O19": 1.5, "Rh1–C20": 2.21, "C18–C20": 1.52, "Rh1–C22": 2.21, "C20–C22": 1.43, "C22–C23": 1.5, "C22–O27": 1.43}, "bader_charge_e": -4.73, "bader_charges_e": {"Rh1": -0.81, "C2": -0.23, "C5": -0.65, "C8": -0.17, "C11": -0.13, "C14": 0.02, "C18": -0.19, "O19": -1.41, "C20": -0.1, "C22": 0.33, "C23": 0.04, "O27": -1.48}, "work_function_eV": {"the_layer_alone": 4.57, "with_it": 3.85}, "structure_Å": "Rh1 0.00 0.00 3.90; C2 -2.12 -0.60 4.19; H3 -2.84 0.23 4.11; H4 -1.78 -0.61 5.26; C5 -2.76 -1.90 3.76; H6 -2.13 -2.78 3.94; H7 -3.71 -2.07 4.30; C8 -0.58 2.04 4.48; H9 -1.40 1.93 5.20; H10 -0.78 2.80 3.71; C11 0.76 1.80 4.86; H12 1.57 2.35 4.37; H13 1.00 1.48 5.88; C14 4.31 -1.08 4.67; H15 4.21 -0.34 5.48; H16 4.32 -2.09 5.12; H17 5.29 -0.93 4.18; C18 3.15 -0.96 3.68; O19 3.19 0.44 3.14; C20 1.85 -1.09 4.45; H21 1.98 -0.80 5.51; C22 0.79 -2.03 4.28; C23 0.21 -2.74 5.48; H24 0.82 -3.64 5.67; H25 0.25 -2.11 6.37; H26 -0.82 -3.07 5.31; O27 0.73 -2.84 3.11; Al(l) -0.01 -1.59 1.90; Al(l) 1.58 0.73 2.07; Al(l) -1.35 0.87 1.98; Al(l) -3.20 -1.90 1.81; Al(l) 3.55 -1.95 1.88; Al(l) 4.39 0.89 1.83; Al(l) 1.48 -3.97 1.85"}, "notes": ["So that value says nothing of the layer's effect, and isn't given."], "doubts": ["Some of these results are doubtful; see the notes after them."], "notes_on_the_results": {"doubts": ["Rh(C2H4)2(acac)* moves an atom of the slab or the layer by 1.31 Å, so it doesn't simply lie on the face as that was cut.", "On PET-MAD 12 of 112 starts of Rh(C2H4)2(acac)* broke up, so it may split as it lands. Its state is only the lowest that stayed whole."]}, "run_times": ["a search for a fragment's layers with the learned potential PET-MAD (131 atoms): 1,475 s on 16 vCPUs (Intel Xeon).", "anneals by molecular dynamics, and relaxations with a learned potential, and not DFT (118 atoms): 59 s on one shared H100.", "relaxations with a learned potential, and not DFT, 2 runs (118 to 145 atoms): 1 to 23 s each on one shared H100.", "rev-vdW-DF2 relaxation of a slab in our DFT code, 10 runs (118 to 145 atoms): 87 to 1,029 s each on 16 vCPUs (AMD EPYC, Intel Xeon).", "rev-vdW-DF2 single point on a slab in our DFT code, with a search for lower electronic states, 4 runs (118 to 145 atoms): 83 to 2,980 s each on 16 vCPUs (AMD EPYC, Intel Xeon).", "a search for a fragment's poses with the learned potential PET-MAD (145 atoms): 4,456 s on 16 vCPUs (Intel Xeon).", "r²SCAN+rVV10 single point on a slab in our DFT code, with a search for lower electronic states, 2 runs (118 to 145 atoms): 342 to 419 s each on 16 vCPUs (AMD EPYC).", "optB88-vdW single point on a slab in our DFT code, with a search for lower electronic states, 2 runs (118 to 145 atoms): 90 to 469 s each on 16 vCPUs (AMD EPYC, Intel Xeon).", "RPBE single point on a slab in our DFT code, with a search for lower electronic states, 2 runs (118 to 145 atoms): 115 to 151 s each on 16 vCPUs (Intel Xeon).", "rev-vdW-DF2 force constants of an adsorbate by finite differences in our DFT code, 5 runs (145 atoms): 1,199 to 2,694 s each on 16 vCPUs (AMD EPYC, Intel Xeon)."]}